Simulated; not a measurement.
{"formula": "Au2SeS", "space_group": "Cm", "property": "band gap under pressure", "method": {"name": "r²SCAN+rVV10, from cells of slightly less and more volume with the shape and atoms relaxed, at 0 K", "program": "dft", "known_error": "In our tests of r²SCAN on nine mostly stiff crystals without moments, the gap's dE/d ln V was on average 1.0 eV from the measured one and its dE/dP 7 meV per GPa, though a soft crystal's error per GPa can be many times that."}, "notes": ["Its molecules, chains or layers are only weakly bound to one another, so the modulus, and any slope per GPa, is rough.", "The slopes leave out spin–orbit coupling, which can change them."], "caution": "The crystal's structure or ground state is in some doubt; see the notes after the results.", "values": {"gap_slope_with_pressure_meV_per_GPa": -162, "gap_slope_with_log_volume_eV": 4.5, "least_direct_gap_slope_with_log_volume_eV": 4.3, "hydrostatic_bulk_modulus_GPa": 27.8}, "structure": {"cell": {"a": 8.284, "b": 3.59, "c": 6.262, "beta": 104.91}, "sites": [["Au", "2a", 0, 0, 0], ["Au", "2a", 0.4996, 0, 0.4857], ["Se", "2a", 0.1581, 0, 0.7236], ["S", "2a", 0.8529, 0, 0.2667]], "relaxed_in": "r²SCAN+rVV10", "starting_structure": "a calculated one from the Open Quantum Materials Database"}, "ground_state": {"method": "r²SCAN+rVV10", "program": "dft", "energy_above_hull_meV_per_atom": 4, "band_gap_eV": 0.25, "band_gap_with_spin_orbit_eV": 0.21, "magnetic_order": "none"}, "notes_on_the_results": {"notes": ["With 1% less and more volume (steps of 0.01 in ln V), and the shape and atoms relaxed, the pressure changes by +0.29 and −0.26 GPa, which is a bulk modulus of 27.8 GPa. Each 1% of volume changes a by 0.81%, b by 0.05% and c by 0.05%, and the angles too.", "The r²SCAN+rVV10 gap changes by −45 meV when squeezed and by +45 meV when stretched, so dE/d ln V is 4.50 eV and dE/dP is −161.8 meV per GPa.", "The least direct gap changes by −43 meV when squeezed and by +43 meV when stretched, so its dE/d ln V is 4.30 eV and its dE/dP is −154.6 meV per GPa.", "The remaining notes are on the crystal's structure and ground state.", "In r²SCAN+rVV10, a gap as narrow as this crystal's is often half the real one, or less."]}, "run_times": {"this_property": ["r²SCAN+rVV10 relaxation in a fixed cell, 7 runs (4 atoms, 450 k-points): from 9 s (1 step) to 17 s (4 steps) on 16 vCPUs (AMD EPYC), summing to 93 s.", "r²SCAN+rVV10 single point with band energies, 3 runs (4 atoms, 240 k-points, bands at 374 k-points): 11 to 15 s each on 16 vCPUs (AMD EPYC), summing to 39 s.", "Together these used 35 vCPU-minutes."]}}